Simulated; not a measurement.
{"formula": "NbAs", "space_group": "I4_1md", "property": "dilute substitutional solute", "of": {"solute": "Ti"}, "method": {"name": "r²SCAN supercell, relaxed in a fixed cell and corrected for its strain", "program": "our DFT code", "known_error": "In pure non-magnetic metals, plain r²SCAN missed 22 measured heats of solution by 0.13 eV on average and up to 0.5, 32 changes of volume by 0.6 Å³ and up to 3.8, with transition metals' the worst, and 18 bindings with a vacancy by 0.07 eV and up to 0.2, and all three heats at saturation were 0.3 to 0.7 eV too high; no compound was checked."}, "notes": ["One atom of Ti took the place of one of Nb or As in a supercell of 48 atoms that repeats every 9.8 Å, and the atoms were relaxed in the fixed cell. Each of two unlike sites was calculated.", "No site between the atoms was calculated. Each relaxation kept its starting symmetry, so a lower form with less would have been missed. Zero-point motion and the entropy of vibrations are left out."], "caution": "Some of these results are doubtful; see the notes after them.", "values": {"replaces": "Nb", "heat_of_solution_from_its_element_eV": -1.59, "chemical_potential_of_the_replaced_atom_for_that_heat_from_its_element_eV": -1.35, "heat_of_solution_at_saturation_eV": 0.29, "change_of_volume_Å3_per_solute_atom": -0.9}, "structure": {"cell": {"a": 3.458, "c": 11.763}, "sites": [["Nb", "4a", 0, 0, 0], ["As", "4a", 0, 0, 0.4178]], "relaxed_in": "r²SCAN", "starting_structure": "a measured one from the Crystallography Open Database"}, "ground_state": {"method": "r²SCAN", "program": "our DFT code", "energy_above_hull_meV_per_atom": 0, "magnetic_order": "none"}, "notes_on_the_results": {"notes": ["Its heat of solution on Nb is −1.59 eV, counted from ω-Ti (space group P6/mmm, lower in r²SCAN than its usual form), so dissolving it gives off heat. That is for the growth of the host that favours the solute most, with a chemical potential, counted from the element at 0 K, of −1.35 eV for Nb, in equilibrium with solid NbAs₂ from the Materials Project. It would be 2.73 eV on As, in the growth that favours each. So those differences aren't site preferences. In a growth in which the host is poorest in Nb, the Ti prefers the site of Nb to that of As by 5.33 eV. In a growth in which the host is poorest in As, the Ti prefers the site of Nb to that of As by 3.30 eV. At saturation the heat on Nb is 0.29 eV, with chemical potentials, counted from the elements at 0 K, of −0.87 eV for Ti and −0.33 eV for Nb, in equilibrium with solid TiAs from the Materials Project. The higher that is, the less dissolves.", "Relaxing moves the nearest atoms: 6 As by 0.02 Å inwards on average. By the cell's stress and the host's bulk modulus, each atom of Ti would shrink the crystal by 0.9 Å³, or 5% of a mean atom's volume. The Ti has next to no moment.", "Only the neutral solute was calculated. The host's bands only touch or overlap slightly, so the real crystal may have a gap, and a charged solute may then cost less.", "The remaining notes are on the crystal's structure and ground state.", "Only estimates put some other structures of this formula higher, so one may still be lower. They rest partly on a stored DFT result in ABINIT's r²SCAN, shifted by a fit to the scale of our DFT code's r²SCAN, and partly on a structure that a learned potential relaxed, and DFT didn't.", "The ground state's bands, in r²SCAN, touch or overlap only slightly, and that functional can close a real gap."]}, "run_times": {"this_property": ["Choice of a supercell: 3 s on 16 vCPUs (AMD EPYC).", "Our DFT code, r²SCAN single point, 7 runs: from 20 s (4 atoms, 2,304 k-points) to 2.5 min (48 atoms, 192 k-points) on 16 vCPUs (AMD EPYC), summing to 8.1 min.", "Our DFT code, r²SCAN relaxation in a fixed cell, 4 runs (48 atoms, 3×3×3 k-mesh): from 37 s (4 steps) to 1.9 min (12 steps) on 16 vCPUs (AMD EPYC), summing to 4.0 min.", "Together these used 3.3 vCPU-hours.", "Its runs, timed or not, include those on the perfect crystal, but not any shared ones behind its elements' energies and its competing phases."]}}